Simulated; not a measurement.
{"formula": "Sr2ScInS5", "space_group": "Cmc2_1", "property": "Seebeck coefficient against doping and temperature", "of": {"carriers": "holes"}, "method": {"name": "Boltzmann equation at a constant relaxation time, on HSE06's bands with spin–orbit coupling, as our own script fitted them to its levels and r²SCAN's", "program": "The DFT code and BoltzTraP2 26.3.1", "known_error": "In our only tests with gaps over 1 eV in r²SCAN, on three oxides and TiCoSb, whose gaps reach 2.2 eV, it fell short of all 14 measured coefficients, typically by a third. Our checks add no k-points between the lines that a note describes, so a value can occasionally be off by several times what they show, above all where many bands cross near an edge, as in a supercell."}, "notes": ["Each mass is that of one parabolic band with as many holes and the same conductivity or Seebeck coefficient.", "The values without an axis are for grains of all orientations side by side.", "While one sign of carrier conducts, the coefficient depends on how the relaxation time changes with energy, and not on its length. The second set of values has scattering in proportion to the density of states, which in doped crystals missed measurements by more, nearly always falling short, and sometimes had the wrong sign.", "Doping only moves the Fermi level in the static crystal's bands, which is crude at 10²¹ per cm³. Phonon drag and polarons are left out, and whether the crystal can be so doped or so heated isn't calculated.", "The remaining notes are on the crystal's structure and ground state.", "The gap in r²SCAN is typically 20 to 30% too narrow, by our tests."], "caution": "Some of these results are doubtful; see the notes after them.", "values": {"net_doping_per_cm3": [1e+18, 1e+19, 1e+20, 1e+21], "seebeck_coefficient_microvolt_per_K": {"300 K": [496, 302, 138, 55], "600 K": [624, 427, 241, 105], "900 K": [702, 504, 312, 150]}, "seebeck_coefficient_with_scattering_by_density_of_states_microvolt_per_K": {"300 K": [423, 229, 65, 4], "600 K": [530, 333, 146, 25], "900 K": [601, 403, 211, 59]}, "seebeck_coefficient_by_axis_microvolt_per_K": {"a": {"300 K": [528, 334, 167, 73], "600 K": [663, 466, 278, 131], "900 K": [742, 544, 350, 179]}, "b": {"300 K": [502, 308, 143, 59], "600 K": [627, 430, 244, 97], "900 K": [694, 496, 302, 129]}, "c": {"300 K": [478, 284, 118, 28], "600 K": [591, 394, 207, 68], "900 K": [661, 464, 271, 110]}}, "conductivity_over_relaxation_time_1e18_per_ohm_m_s": {"300 K": [0.026, 0.25, 2.1, 12], "600 K": [0.017, 0.17, 1.6, 10], "900 K": [0.013, 0.13, 1.2, 9.3]}, "conductivity_over_relaxation_time_by_axis_1e18_per_ohm_m_s": {"a": {"300 K": [0.021, 0.21, 2.0, 16], "600 K": [0.018, 0.18, 1.8, 15], "900 K": [0.016, 0.16, 1.6, 15]}, "b": {"300 K": [0.015, 0.14, 1.2, 7.3], "600 K": [0.01, 0.1, 0.93, 6.4], "900 K": [0.0073, 0.073, 0.7, 5.3]}, "c": {"300 K": [0.043, 0.41, 3.1, 11], "600 K": [0.023, 0.23, 2.0, 9.7], "900 K": [0.014, 0.14, 1.3, 8.1]}}, "fermi_level_below_the_valence_band_top_eV": {"300 K": [-0.09, -0.02, 0.06, 0.2], "600 K": [-0.25, -0.13, 0.0, 0.18], "900 K": [-0.44, -0.26, -0.08, 0.14]}, "conductivity_mass_in_electron_masses": {"300 K": [1.1, 1.1, 1.3, 2.4], "600 K": [1.6, 1.6, 1.8, 2.7], "900 K": [2.2, 2.2, 2.3, 3.0]}, "seebeck_mass_in_electron_masses": {"300 K": [1.0, 1.0, 1.2, 1.9], "600 K": [1.4, 1.4, 1.5, 1.9], "900 K": [1.7, 1.7, 1.7, 2.0]}, "highest_power_factor_over_relaxation_time_1e10_W_per_m_K2_s": {"300 K": null, "600 K": 12, "900 K": 21}, "doping_at_that_power_factor_per_cm3": {"300 K": null, "600 K": 6e+20, "900 K": 1e+21}, "seebeck_coefficient_at_that_power_factor_microvolt_per_K": {"300 K": null, "600 K": 133, "900 K": 150}, "gap_of_these_bands_eV": 2.82}, "structure": {"cell": {"a": 3.955, "b": 17.206, "c": 12.544}, "sites": [["Sr", "4a", 0, 0.1127, 0], ["Sr", "4a", 0, 0.1371, 0.3694], ["Sc", "4a", 0, 0.2164, 0.6573], ["In", "4a", 0, 0.4514, 0.2336], ["S", "4a", 0, 0.0561, 0.6186], ["S", "4a", 0, 0.2847, 0.0225], ["S", "4a", 0, 0.3094, 0.299], ["S", "4a", 0, 0.3599, 0.679], ["S", "4a", 0, 0.4941, 0.9088]], "relaxed_in": "r²SCAN", "starting_structure": "a calculated one from the Alexandria database"}, "ground_state": {"method": "r²SCAN", "program": "dft", "energy_above_hull_meV_per_atom": 22, "magnetic_order": "none"}, "notes_on_the_results": {"notes": ["The bands are r²SCAN's, corrected by a fit to HSE06's own levels at 48 k-points. Near the edges the fit misses a point that is left out of it by about 13 meV, on average.", "The bands have a gap of 2.82 eV, against a gap of 2.18 eV in r²SCAN with spin–orbit coupling.", "The sums count the calculated bands' states within 1.2 eV of the band edges, with BoltzTraP2's limit on the Fermi function's argument (fd._FD_XMAX) set to 60. For the second set, our script finds the mean squared velocity at each energy in bins of 0.005 meV, on up to eight randomly shifted k-meshes.", "BoltzTraP2 interpolated the bands from 217 k-points that symmetry leaves distinct, and misses further points near the edges by about 1 meV. The crystal's lattice planes lie up to 12.5 Å apart, so each k-point near a band edge was put on a line of 12 across the zone, at right angles to those planes. As a check, the sums were repeated with lines of half as many, and with a Fourier series that is smoother from one line to the next, each time with other random shifts. That changes the given tables of Seebeck coefficients and conductivities by 4% or less, with a coefficient's size taken as at least 86 μV/K and at most 500. Any that it changes by over 5%, or doesn't give, is null, as is an axis's coefficient wherever its conductivity is. So is any mass or power factor that rests on one, or itself changes by over 10%, or whose best doping isn't settled.", "The highest power factor is sought among the dopings of 10¹⁷ to 10²¹ per cm³ that give the coefficient the carriers' own sign, and leave the Fermi level within 0.5 eV of the gap. At 900 K it is still rising at one of those limits."]}, "run_times": {"this_property": ["r²SCAN+SOC single point with band energies, 4 runs (18 atoms, 24 k-points): from 16 s (bands at 6 k-points) to 75 s (bands at 63 k-points) on 16 vCPUs (AMD EPYC), summing to 2.9 min.", "Gaussian-process model of a hybrid's correction to the bands, 4 runs: 1 to 3 s each on 4 vCPUs (Intel Xeon), summing to 8 s.", "HSE06+SOC single point with band energies, 3 runs (18 atoms, 10 k-points, light settings): from 2.1 min (bands at 12 k-points) to 3.5 min (bands at 18 k-points) on 32 vCPUs (AMD EPYC), summing to 7.9 min.", "r²SCAN+SOC single point with band energies, 2 runs (18 atoms, 24 k-points): 4.5 min (bands at 63 k-points) and 5.2 min (bands at 64 k-points) on 16 vCPUs (Intel Xeon).", "BoltzTraP2, band interpolation and Boltzmann transport, 3 runs (18 atoms, 36 bands): from 17 s (154 irreducible k-points) to 44 s (217 irreducible k-points) on 4 vCPUs (AMD EPYC), summing to 87 s.", "Together these used 7.7 vCPU-hours."]}}